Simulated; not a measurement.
{"formula": "Zn4O(AsO4)2", "space_group": "P2_1/c", "property": "point defect", "of": {"defect": "Si on As's site", "site": ["As", "4e", 0.0013, 0.5166, 0.2146]}, "method": {"name": "r²SCAN supercell at one k-point, searched from several starting structures in PBEsol, relaxed in VASP, given its energies by single points in our DFT code, corrected for its size, and set against HSE06's band edges", "program": "VASP 6.6.1 for the supercells' structures, with our DFT code for their energies, our DFT code for the band edges and the permittivity, and pydefect 0.10.1 for the correction", "known_error": "Twenty-four acceptors' levels were 0.26 eV from measured ones on average, and mostly too deep, and localised holes were up to 0.8 eV too deep; formation energies were 0.5 eV off for Schottky and Frenkel pairs, nearly all in halides, and a like calculation of neutral oxygen vacancies was 0.8 eV off. All those tests but the oxygen vacancies' had VASP's energies for the supercells, and not our DFT code's. The cells weren't relaxed again in our DFT code, which would usually change the energies only slightly. A capture's relaxation and emission peak are more sensitive to that."}, "notes": ["The remaining notes are on the crystal's structure and ground state.", "The gap of an oxide of Zn, Cd, In or tetravalent Sn in r²SCAN is often half the real one."], "caution": "Some of these results are doubtful; see the notes after them.", "structure": {"cell": {"a": 9.798, "b": 8.184, "c": 10.41, "beta": 120.9}, "sites": [["Zn", "4e", 0.0162, 0.1927, 0.0059], ["Zn", "4e", 0.295, 0.7428, 0.9578], ["Zn", "4e", 0.3457, 0.1816, 0.5226], ["Zn", "4e", 0.3986, 0.0207, 0.8453], ["As", "4e", 0.0013, 0.5166, 0.2146], ["As", "4e", 0.3431, 0.5048, 0.7348], ["O", "4e", 0.022, 0.0001, 0.1363], ["O", "4e", 0.055, 0.6572, 0.8867], ["O", "4e", 0.1053, 0.1709, 0.4043], ["O", "4e", 0.1931, 0.5725, 0.2838], ["O", "4e", 0.2604, 0.6631, 0.6154], ["O", "4e", 0.278, 0.1799, 0.1547], ["O", "4e", 0.3246, 0.5244, 0.8869], ["O", "4e", 0.4545, 0.0147, 0.6927], ["O", "4e", 0.4947, 0.1742, 0.0087]], "relaxed_in": "r²SCAN", "starting_structure": "a measured one from the Crystallography Open Database"}, "values": {"host_band_gap_eV": 3.8, "stable_charges": [0, -1], "further_charges_may_be_stable": true, "transition_levels": [{"charges": "0/-1", "above_valence_band_eV": 1.19, "below_conduction_band_eV": 2.61, "kind": "hole localised at the defect"}], "formation_energy_with_fermi_level_at_valence_band_top_eV": {"+1": null, "0": 1.99, "-1": 3.18}, "formation_energy_with_fermi_level_in_mid_gap_eV": 1.28, "growth_for_these_energies": {"favours_the_defect": "most", "chemical_potentials_from_elements_at_0_K_eV": {"Si": -7.09, "As": -2.28}, "in_equilibrium_with": ["O₂ gas at 1000 K and 1 bar", "solid Zn₇O₂(AsO₆)(AsO₄) (structure by analogy)", "solid Zn₃(AsO₄)₂ from the Materials Project", "solid Zn₂SiO₄ from the Materials Project"]}, "unpaired_electrons": {"0": 1, "-1": 0}, "capture_of_a_carrier": {"charge_before": 0, "captures": "electron", "zero_phonon_line_eV": 2.61, "relaxation_energy_eV": 1.27, "mean_phonon_energy_meV": 61, "huang_rhys_factor": 20.7, "classical_barrier_to_nonradiative_capture_eV": 0.35, "emission_peak_if_radiative_eV": 1.34, "emission_width_at_300_K_eV": 0.72}}, "ground_state": {"method": "r²SCAN", "program": "our DFT code", "energy_above_hull_meV_per_atom": 0, "magnetic_order": "none"}, "notes_on_the_results": {"notes": ["Charges from +1 to −1 were calculated, in a supercell of 120 atoms whose images lie 10.4 Å apart. There, at one mean-value k-point, away from Γ, VASP relaxed ten defect structures with PBEsol, and then, with r²SCAN, the best at each charge that the defect held. A relaxation stops, often at its first step in the second functional, once it is predicted to gain under 4 meV more in the first or 8 meV in the second, and that gain is counted. One that runs out of steps may have up to 50 meV left. The size correction (after Kumagai and Oba) uses a static permittivity of 8.8 to 14.5 by axis. Of two sites it is on the one that is lowest at a charge of −1, by 0.03 eV in PBEsol. Its other charges were started only there, and on another site its levels may differ.", "Aligned by the mean electrostatic potential, HSE06's valence-band top lies 0.90 eV below r²SCAN's, and its conduction-band bottom 0.44 eV above r²SCAN's, whose gap is 2.46 eV with the supercell's settings. Unless it is said below, a deep level stays put while those edges move, so its depth changes by that edge's shift.", "The formation energies and levels are from single points in our DFT code with r²SCAN, at the same k-point, on the structures that VASP relaxed: the perfect cell's and the defect's at charges of +1, 0 and −1, and also as the trapped hole distorts it. The elements' energies are our DFT code's too, as the chemical potentials are. The structures, the spins, the orbitals that decide which states count and the relaxation that follows a capture are VASP's. So are r²SCAN's own gap and band edges above, and the energy by which the perfect crystal traps a carrier, which therefore compares only roughly with the energies here.", "At the level (0/−1) the hole is localised on a single O (one with 1 Si and 2 Zn neighbours). Its energy is taken from the orbital that it empties, in the distorted cell with that orbital filled, since r²SCAN would spread it out, and moves with the valence-band top from r²SCAN to HSE06. It isn't known whether the defect can turn positive, since no starting structure put a second hole into the first one's distortion.", "At a charge of −1, it has 4 O at 1.64 Å, where As had 4 O at 1.69 Å. At a charge of 0 the defect has the localised hole. 66% of its orbital is on one O, with 18% on another O nearby. The first O's bond to Si, of 1.64 Å, lengthens by 0.04 Å, and its 2 bonds to Zn, of 2.01 Å, lengthen by 0.15 Å.", "At a charge of +1 it or the atoms near it can rearrange, but the best such structure that was found didn't come out stable: it has 5 O at 1.60 to 1.91 Å, where As had 4 O at 1.69 Å, and lies 0.7 Å off the site, and one O atom has moved 0.9 Å towards the defect's site, and two O have formed a bond of 1.54 Å.", "At a charge of 0 the defect can capture an electron from the conduction-band bottom, which frees 2.61 eV. The atoms then move, by 2.8 amu^½ Å in mass-weighted distance, and give 1.27 eV to phonons, so the emission peaks at 1.34 eV. Of that relaxation, 0.33 eV is the correction for the cell's size, mostly for the ions' polarisation beyond it. The motion and its forces are only those within the cell. By the forces that set off that motion, the phonons' mean energy is 61 meV, and so the Huang–Rhys factor is 21. That makes the band 0.66 eV wide at half its height in the cold, and 0.72 eV at 300 K. The two states' parabolas cross 0.35 eV up, which is the classical barrier to capture without light. Any error in HSE06's gap passes into these energies. Stiff modes rule the phonons' mean energy, so the Huang–Rhys factor is a lower bound. In our tests in GaN, this method's emission peaks were 0.15 to 0.9 eV too low.", "By this method a hole also traps itself in the perfect crystal, by 0.85 eV, so no more than the rest of its depth binds it to the defect.", "O₂ is taken as no richer than at 1000 K and 1 bar, and all else is at 0 K. With the Fermi level less than 0.62 eV below the conduction-band bottom its energy is below zero, so it would form until it had pushed the Fermi level back.", "Only the nearest neighbours are listed, so longer bonds may be left out. HSE06 often makes so wide a gap too narrow, by a few tenths of an eV or, in the widest, by over 2 eV, so levels may lie further from one edge or both than is given, and one just inside the true gap may be missed. The edges' error also passes into the formation energies of charged states, and of those with a shallow or localised carrier.", "Another form of this crystal is 1 meV per atom lower, so this one may be unstable to a distortion that this supercell can't hold.", "With two or more holes, this defect may have a lower structure than the search found, since two O atoms can then bond, and not every pair was tried. So the values that this is likeliest to change aren't given, and the others are for the structures that were found."]}, "run_times": {"this_property": ["Our DFT code, r²SCAN single point (60 atoms, 16 k-points): 12 s on 16 vCPUs (AMD EPYC).", "Our DFT code, HSE06 single point with band energies (60 atoms, 20 k-points, bands at 1 k-point): 49 min on 32 vCPUs (AMD EPYC).", "Our DFT code, r²SCAN single point with band energies (60 atoms, 36 k-points, bands at 4 k-points): 19 s on 16 vCPUs (AMD EPYC).", "Our DFT code, r²SCAN DFPT Γ-point phonons, permittivity and Born charges with their ground state (60 atoms, 24 k-points, further k-points of its own for the field's response): 12 min on 16 vCPUs (AMD EPYC).", "pydefect, finite-size charge corrections, 18 runs: 2 to 6 s each on 4 vCPUs (AMD EPYC), summing to 50 s.", "Our DFT code, r²SCAN single point, 5 runs (120 atoms, 1 k-point): from 41 s (charged cell) to 95 s (spin-polarised) on 4 vCPUs (Intel Xeon), summing to 5.2 min.", "Our DFT code, r²SCAN single point with band energies (60 atoms, 36 k-points, bands at 12 k-points): 2.2 min on 4 vCPUs (Intel Xeon).", "Its runs, timed or not, include those on the perfect crystal, and any on an element, but not those behind its hull of competing phases."]}}